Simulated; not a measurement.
{"title": "Self-diffusion of Al in V₂AlC, by Al vacancies", "series": ["Guests in V₂AlC, on the Al site"], "method": "Plane-wave PAW DFT in our DFT code, in a neutral periodic cell of the ideal crystal, of fixed size, at 0 K, with no zero-point energy or spin–orbit coupling. The learned potential PET-OMat-S 1.0 proposed starting structures, and gives none of the values. r²SCAN relaxed them with quicker settings: a 2×2×2 k-mesh, a smearing of 0.2 eV, coarser grids, larger cores for a host's late metals, and plane waves that fade out around 390 eV. r²SCAN's energies are single points at those structures, on a 6×6×5 mesh (interpolated from a coarser one) with that cutoff at 390 eV and a search for lower electronic and magnetic states, and are extrapolated from a smearing of 0.1 eV to none. PBEsol, RPBE and optB86b-vdW gave single points on the coarse mesh, with spin only where r²SCAN has moments and with those structures stretched to each one's own lattice, and take r²SCAN's correction for the mesh. HSE06 did likewise at r²SCAN's lattice, for r²SCAN's lowest form and highest saddle alone, though a hybrid on so coarse a mesh is unreliable in a conductor.", "search": "The potential found 10 forms and tried 48 paths between them. r²SCAN then made 10 relaxations, screened the saddles that could matter by single points, and made 3 climbing-image elastic bands, from bent starts. No saddle's vibrations were calculated. The search allows one vacancy, within 5.7 Å of the guest, and at most one host atom on a wrong site, so it leaves out clusters of vacancies. This is diffusion through the perfect lattice, while in a real film grain boundaries are often much faster.", "definitions": "The guest is one marked atom of the host's. The migration barrier is the highest saddle of the lowest path found on which the guest can travel without end, over the defect's lowest form. The activation energy also has the cost of making the vacancy. A removed host atom joins its own pure element (body-centred cubic V; face-centred cubic Al; diamond), so energies for different sites aren't for one equilibrium. A relaxation volume is by how much the defect would swell the crystal at a fixed shape (which the bulk modulus also assumes), and directions are on the conventional cell's three axes.", "known_errors": "Against measurements, the main method's activation energies with equilibrium vacancies, taken at a pure element's chemical potential or midway between the two and not at these records' narrower limits, were 51% off on average (2.25 eV, and at worst 101% too high, for Mo in MoSi₂) for 10 cases in TiC, ZrC, NbC, NiAl, MoSi₂, TiSi₂, CoSi₂ and TiN, and 9 were too high. That misses our mark for the values. The other functionals erred alike. The cell's size and the search's limits explain a part. The rest, which wasn't tested, is probably that real samples are off stoichiometry, and diffuse by clusters of defects or along boundaries. So diffusion in a real film may be many decades faster. The barrier wasn't checked apart from the other terms. In tests, a final mesh 1.6 times as dense moved 9 barriers by 0.01 eV on average (0.4% of their size, and 0.03 eV at most), and 21 vacancies' formation energies by 0.03 eV on average (1.4% of their size, and 0.13 eV at most). Cells of twice the size moved 14 barriers by 0.09 eV on average (3.0% of their size, and 0.39 eV at most), and 12 vacancies' formation energies by 0.07 eV on average (2.3% of their size, and 0.29 eV at most). VASP in our DFT code's place moved 7 barriers by 0.01 eV on average (0.3% of their size, and 0.02 eV at most), and 4 vacancies' formation energies by 0.01 eV on average (0.3% of their size, and 0.02 eV at most). The search can miss a lower path or form. Of 53 routes that a test searched again, twice as hard and with other potentials, 4 ended with a saddle or a resting form over 0.1 eV lower, and 2 with one that much higher, by up to 23% of the barrier. ", "host": {"name": "V₂AlC", "structure": "layered MAX phase", "space_group": "P6_3/mmc (194)", "r²SCAN lattice constants, Å": [2.886, 2.886, 13.119], "r²SCAN bulk modulus, GPa": 185, "supercell": "128 sites, at least 11.54 Å from their images", "formation energy, eV per atom": {"r²SCAN": -0.62, "PBEsol": -0.58, "RPBE": -0.56, "optB86b-vdW": -0.57}}, "values": {"migration barrier, eV": {"r²SCAN": 0.82, "PBEsol": 0.78, "RPBE": 0.73, "optB86b-vdW": 0.74, "HSE06": 0.75}, "vacancy's formation energy, eV": {"against pure Al": {"r²SCAN": 2.98, "PBEsol": 2.94, "RPBE": 2.66, "optB86b-vdW": 2.86}}, "activation energy with equilibrium vacancies, eV": {"against pure Al": {"r²SCAN": 3.8, "PBEsol": 3.72, "RPBE": 3.39, "optB86b-vdW": 3.6}}, "directions": "That barrier is for travel within the (0 0 1) plane or any equivalent. No way in all three dimensions was established. A vacancy that goes further than 5.7 Å from the guest wasn't tried, and might open more directions at that barrier.", "agreement": "r²SCAN, PBEsol, RPBE and optB86b-vdW put the migration barrier from 0.73 to 0.82 eV, a spread of 11% of r²SCAN's value."}, "rates": {"about": "Each is log₁₀ of a rate in s⁻¹, as ν exp(−E/kT) with that functional's energy. ν is 4.4 THz, the frequency in a sine-shaped well of the limiting hop's r²SCAN height, length and mass. That leaves out the entropy and the number of equivalent hops, which can add two or more decades, and an error of 0.1 eV is 0.75 decades at 400 °C.", "one vacancy's passages over the highest saddle": {"100 °C": {"r²SCAN": 1.5, "PBEsol": 2.1, "RPBE": 2.8, "optB86b-vdW": 2.7}, "400 °C": {"r²SCAN": 6.5, "PBEsol": 6.8, "RPBE": 7.2, "optB86b-vdW": 7.1}, "800 °C": {"r²SCAN": 8.8, "PBEsol": 9.0, "RPBE": 9.2, "optB86b-vdW": 9.2}}}, "the lowest form, in r²SCAN": {"form": "The guest is on a site of Al, 0.07 Å from its centre. Empty site: Al (2.8 Å from the guest).", "guest's nearest atoms' distances, Å": {"V": [2.69, 2.69, 2.73, 2.73, 2.76, 2.76], "Al": [2.81, 2.82, 2.91, 2.92, 2.96]}, "guest's moment, μB": 0.0, "relaxation volume, Å³": -1.1, "atoms around the guest (x y z from it, Å)": "V 1.37 0.83 2.16; V 1.37 0.83 -2.16; V -0.08 -1.67 2.15; V -0.08 -1.67 -2.15; V -1.52 0.83 2.15; V -1.52 0.83 -2.15; Al 1.40 2.43 0.00; Al 1.41 -2.44 0.00; Al -1.50 -2.49 0.00; Al -1.51 2.50 0.00; Al -2.96 -0.01 0.00"}, "the highest saddle, in r²SCAN": {"on a hop in which": "the guest moves 2.74 Å", "guest's nearest atoms' distances, Å": {"Al": [2.48, 2.69], "V": [2.52, 2.53, 2.9, 2.9, 2.91, 2.91]}, "guest's moment, μB": 0.0, "relaxation volume, Å³": 0.9, "atoms around the guest (x y z from it, Å)": "Al 0.00 -2.48 0.00; V 0.00 1.15 -2.25; V 0.00 1.15 2.25; Al 0.00 2.69 0.00; V 1.41 -1.38 -2.13; V -1.41 -1.38 -2.13; V 1.41 -1.38 2.14; V -1.41 -1.38 2.14; C 0.00 -0.55 -3.30; C 0.00 -0.55 3.31"}, "path": {"about": "Energies here are r²SCAN's with the quicker settings, over form A, which is the lowest with the final ones. These hops can be repeated without end, and each round advances the guest by 2.5 Å along [1 2 0] on average.", "forms": {"A": {"energy, eV": 0.0, "form": "The guest is on a site of Al, 0.07 Å from its centre. Empty site: Al (2.8 Å from the guest)."}, "B": {"energy, eV": 0.0, "form": "The guest is on a site of Al, 0.01 Å from its centre. Empty site: Al (5.0 Å from the guest)."}}, "hops": [{"from": "A", "to": "B", "in which": "an atom of Al moves 2.74 Å", "top, eV": 0.82}, {"from": "B", "to": "A", "in which": "an atom of Al moves 2.74 Å", "top, eV": 0.82}, {"from": "A", "to": "A", "in which": "the guest moves 2.74 Å", "top, eV": 0.82}, {"from": "A", "to": "A", "in which": "an atom of Al moves 2.74 Å", "top, eV": 0.82}]}, "run_times": ["r²SCAN relaxation of the perfect supercell, in our DFT code (128 atoms): 65 s on 16 vCPUs (AMD EPYC).", "r²SCAN single points at the full cutoff, on the fine mesh with a search for lower electronic states, and on the coarse mesh, in our DFT code, 6 runs (127 to 128 atoms): 809 to 1,558 s each on 16 vCPUs (AMD EPYC).", "single points in PBEsol, RPBE, optB86b-vdW, in our DFT code, 3 runs (127 to 128 atoms): 161 to 584 s each on 8 vCPUs (AMD EPYC).", "relaxations of a reference crystal or molecule in each functional, in our DFT code, 8 runs (1 to 8 atoms): 4 to 51 s each on 8 vCPUs (AMD EPYC, Intel Xeon).", "a search for forms and paths with the learned potential PET-OMat-S 1.0, which only proposes structures (127 atoms): 656 s on 8 vCPUs (Intel Xeon).", "a stretch of the search for the lowest path, which is many r²SCAN relaxations and elastic bands, in our DFT code (127 atoms): 1,541 s on 16 vCPUs (AMD EPYC).", "single points in HSE06, in our DFT code (127 atoms): 46 s on one H200.", "a search for single sites' forms with the learned potential PET-OMat-S 1.0, which only proposes structures (127 atoms): 288 s on 4 vCPUs (AMD EPYC).", "r²SCAN relaxations of one site, in our DFT code (127 atoms): 174 s on 8 vCPUs (AMD EPYC)."]}